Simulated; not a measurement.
{"formula": "GeN2I2", "space_group": "C2/m", "property": "Bader charges", "method": {"name": "r²SCAN+rVV10, with Bader's analysis of the density", "program": "our DFT code", "known_error": "In our tests on over 100 crystals, our DFT code's and VASP's mean charges of an element differed by 0.01 e in the median, and by about 0.3 e at most, in perchlorates, where our DFT code's match a calculation with all the electrons."}, "notes": ["A Bader charge is not an oxidation state: in a salt it's usually smaller, and in an alloy it also counts how the atoms share the space.", "Our own script averages the atoms' charges, and gives any maximum of the density on a bond between two like atoms of a non-metal or metalloid to those atoms.", "The values leave out spin–orbit coupling.", "The remaining notes are on the crystal's structure and ground state.", "The gap in r²SCAN+rVV10 is typically 20 to 30% too narrow, by our tests.", "With spin–orbit coupling a gap in r²SCAN+rVV10 is usually too narrow, so it needn't be nearer the real one than the gap without."], "values": {"mean_charges_e": {"Ge": 0.75, "N": -0.01, "I": -0.36}, "mean_basin_volumes_Å3": {"Ge": 19.1, "N": 19.7, "I": 45.3}}, "structure": {"cell": {"a": 7.285, "b": 4.218, "c": 10.182, "beta": 97.7}, "sites": [["Ge", "2a", 0, 0, 0], ["N", "4i", 0.0627, 0, 0.4758], ["I", "4i", 0.3661, 0, 0.1737]], "relaxed_in": "r²SCAN+rVV10", "starting_structure": "a calculated one from the Alexandria database"}, "ground_state": {"method": "r²SCAN+rVV10", "program": "our DFT code", "energy_above_hull_meV_per_atom": 26, "magnetic_order": "none"}, "notes_on_the_results": {"notes": ["The basins leave out 4% of the cell, where the density is under 0.001 electrons per bohr³."]}, "run_times": {"this_property": ["Our DFT code, r²SCAN+rVV10 single point with Bader charges (5 atoms, 243 k-points): 30 s on 4 vCPUs (Intel Xeon)."]}}